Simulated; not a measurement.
{"formula": "Rb2YF5", "space_group": "Pnma", "property": "refractive index and optical absorption", "method": {"name": "r²SCAN by independent particles, moved to HSE06's gap, without excitons, local fields, phonons or spin–orbit coupling", "program": "dft", "known_error": "In our tests on 54 crystals with direct gaps over 1.2 eV, it missed the refractive index measured below the gap by 3% on average, while Abbe numbers were about a quarter too high, and absorption near the edge was often only half the measured."}, "notes": ["The onsets rest on HSE06's gap, which is too narrow in such halides, and leave out excitons, which lower a real edge and so take back part of that error. In our tests on five, that gap lay from 1.5 eV under the measured edge of absorption to 0.3 above it.", "The remaining notes are on the crystal's structure and ground state.", "The gap of a halide in r²SCAN is typically 25 to 35% too narrow, by our tests."], "structure": {"cell": {"a": 11.257, "b": 7.383, "c": 6.839}, "sites": [["Rb", "8d", 0.1702, 0.0031, 0.04], ["Y", "4c", 0.0025, 0.25, 0.56], ["F", "4c", 0.0152, 0.25, 0.8785], ["F", "4c", 0.1631, 0.25, 0.3808], ["F", "4c", 0.3156, 0.25, 0.8501], ["F", "8d", 0.0694, 0.5353, 0.6452]], "relaxed_in": "r²SCAN", "starting_structure": "a guess, made by putting other elements into another crystal's structure, and relaxing or resizing it with learned potentials"}, "values": {"refractive_index_at_long_wavelengths": 1.47, "electronic_permittivity": 2.15, "refractive_index_at_589_nm": 1.47, "birefringence_at_long_wavelengths": 0.003, "birefringence_at_589_nm": 0.003, "abbe_number": 100, "onset_of_direct_absorption_at_1_per_μm_eV": 9.09, "onset_above_band_gap_eV": 0.19, "onset_of_direct_absorption_at_10_per_μm_eV": 9.98, "direct_absorption_at_589_nm_per_μm": 0, "efficiency_of_an_ideal_solar_cell_0.5_μm_thick_by_direct_absorption_percent": 0.0}, "ground_state": {"method": "r²SCAN", "program": "dft", "energy_above_hull_meV_per_atom": 0, "magnetic_order": "none"}, "notes_on_the_results": {"notes": ["Every transition is moved up by 1.31 eV, which makes the least direct gap 8.96 eV, as in HSE06. The band gap in HSE06 is 8.90 eV, and without phonons nothing is absorbed between the two.", "The transition across r²SCAN's least direct gap, at Γ, is weak: its Kane energy 2|p|²/m is 0.95 eV, as a mean over polarisations (1.2 along a, 0.00 along b and 1.6 along c). That is summed over the 4 transitions within about 0.03 eV of the lowest. The first transition at that point whose mean Kane energy is 1 eV or more lies 0.27 eV higher.", "Some polarisation reaches 1 per μm at 9.07 eV, and at 9.16 eV all of them do, a spread of 0.09 eV. By axis, it is first reached at 9.16 eV along a, 9.07 eV along b and 9.09 eV along c.", "Up to 16 eV, the mean ε₂, smoothed by 0.1 eV, has peaks of 1.9 at 10.8 eV, 1.9 at 11.5 eV and 2.6 at 12.8 eV."]}, "run_times": {"this_property": ["HSE06 single point with band energies (32 atoms, 12 k-points, bands at 6 k-points): 28 s on 16 vCPUs (Intel Xeon).", "r²SCAN single point with independent-particle optics (32 atoms, 36 k-points, 18-point k-mesh for the optics, 287 bands, k·p interpolation between the k-points): 3.8 min on 4 vCPUs (Intel Xeon).", "r²SCAN single point with independent-particle optics (32 atoms, 36 k-points, 1 k-point for the optics, 109 empty bands): 29 s on 4 vCPUs (AMD EPYC).", "Together these used 25 vCPU-minutes."]}}